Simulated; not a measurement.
{"formula": "Sc4Mg", "space_group": "I4/mmm", "property": "orbital make-up of the electronic states", "method": {"name": "r²SCAN, with Löwdin's projections of the states", "program": "our DFT code", "known_error": "In our tests on 61 crystals, our DFT code and VASP agreed within 0.05 eV on a centre and 1 point on a share nine times in ten, but another choice of orbitals often changes a share by 10 to 60% of itself, and typically moves a centre by 0.1 eV, or by 0.3 for an early metal's d and 0.7 for a metal's p."}, "notes": ["Our DFT code projects the states on free atoms' orbitals, made orthogonal by Löwdin's method, and our own script averages over energy, so counts and shares are approximate.", "A shell's centre is the mean energy of the middle 80% of its filled states, over all its element's atoms, and its marks are the means around their 10% and 90% points. Its count includes its share of the bonds, so a formally empty shell has one too.", "Energies are from the Fermi level, and states are counted down to −17 eV. A shell may have gaps between its marks, so its centre is a mean and needn't be a level. Weight in a distant band can pull a mark far out, and the centre too.", "Densities of states are of both spins, and are converged to about 5%, except beside narrow peaks and in dips. Those at the Fermi level are averaged over about 0.1 eV, so beside a steep edge they take in its tail.", "The rest of the states lies in shells that aren't named, such as most elements' outer s, or in no orbital, as between the atoms. Most metals' empty p shells aren't projected on, so their neighbours' counts and shares take in part of that weight.", "The d shell of Sc is wide enough to take in part of the neighbours' states, so its weight in the filled states and at the Fermi level can be too high.", "The remaining notes are on the crystal's structure and ground state.", "r²SCAN can give a metal moments that are too large, or that the real one lacks, and can choose the wrong order."], "caution": "The crystal's structure or ground state is in some doubt; see the notes after the results.", "structure": {"cell": {"a": 3.317, "c": 22.428}, "sites": [["Sc", "4e", 0, 0, 0.197], ["Sc", "4e", 0, 0, 0.4027], ["Mg", "2a", 0, 0, 0]], "relaxed_in": "r²SCAN", "starting_structure": "a calculated one from the Alexandria database"}, "values": {"filled_shells": {"Sc 3d": {"electrons_per_atom": 1.9, "centre_eV": -0.92, "lower_mark_eV": -2.2, "upper_mark_eV": -0.3}}, "states_at_the_fermi_level_per_eV_per_atom": 0.64, "mean_states_per_eV_per_atom_in_ranges_from_the_fermi_level": {"−1.5 to 0 eV": 1.05, "−0.3 to 0 eV": 0.77, "0 to 0.3 eV": 1.01, "0 to 1.5 eV": 1.41}, "shares_at_the_fermi_level_percent": {"Sc 3d": 76, "the rest": 24}, "states_at_the_fermi_level_per_eV_per_atom_of_its_element": {"Sc 3d": 0.62}}, "ground_state": {"method": "r²SCAN", "program": "our DFT code", "energy_above_hull_meV_per_atom": 27, "magnetic_order": "ferromagnetic", "kind_of_order_is_decided_in_this_method": false}, "notes_on_the_results": {"notes": ["Within 1.5 eV of the Fermi level the density of states, per eV and atom and averaged over about 0.1 eV, is highest (2.04) at +1.40 eV. Within 1.5 eV of the Fermi level it is lowest (0.62) at −0.05 eV.", "The remaining notes are on the crystal's structure and ground state.", "The magnetic order is undecided, since the lowest states are too close to rank with confidence."]}, "run_times": {"this_property": ["Our DFT code, r²SCAN single point with density of states (5 atoms, 11×11×11 k-mesh, 20×20×20 k-mesh for the density of states, spin-polarised): 35 s on 16 vCPUs (AMD EPYC)."]}}